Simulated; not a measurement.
{"material": "ScSb on 4H-SiC(000-1)", "family": "contacts to silicon carbide", "design": {"semiconductor": "4H-SiC", "face": "(000-1)", "contact": "ScSb"}, "name": "ScSb on 4H-SiC(000-1)", "semiconductor": "4H-SiC", "semiconductor_face": "(000-1)", "contact": "ScSb", "contact_structure": "relaxed from COD 1527139", "contact_space_group": "Fm-3m", "spin": "none, so any magnetic order is left out", "terminating_element": null, "segregated_element": null, "method": "Periodic cells of alternating semiconductor and contact, each with two interfaces and its own orientation of the contact, which takes the strain. The learned potential PET-MAD chose each cell's endings and arrangement. Our DFT code then relaxed all but the semiconductor's middle in r²SCAN (PAW, 480 eV). A barrier joins r²SCAN's Fermi level to the bulk's HSE06 band edges through the electrostatic potential in that middle, with spin–orbit coupling in the valence edge. It is the named face's, and the interface energy is the mean of that face's and the opposite one's. The interface energy is against the bulk semiconductor and the strained contact, whose strain energy is the learned potential's, at the chemical potentials given, which are in the middle of any range that is left free, and against the pure element for any added atoms. That with no reservoir has each cell at the potentials that favour it least, of those that the two crystals allow. A relaxation has settled once its forces are under 0.12 eV/Å and the next step promises under 0.03 eV, or once they are under 0.35 eV/Å and two steps have gained under 0.03 eV.", "check_against_measurements": {"summary": "This method failed its comparison with measurements on such contacts. Against 8 published barriers of cleanly laid or reacted contacts on bare 6H-SiC, it was 0.39 eV off (root mean square), and 0.18 eV too high on average. Seven more, on oxygen-covered 3C-SiC, were 0.71 eV too low. Over all 15, the difference between two contacts was 0.51 eV off, which is worse than the 0.41 eV of predicting none, and had the right sign in only 12 of 23 pairs that differ by 0.2 eV or more. Most compounds, and interface energies, are unchecked. The calculated gaps are 0.11 to 0.14 eV under the measured ones in Hara's thesis (Kyoto University). So these values are this method's, and aren't known to be a real contact's.", "properties": {}}, "notes": ["with one cell, the barrier is that of the arrangement found, and another search could give a different one", "on this polar face the barrier is rough, as the potential's slope in the semiconductor's middle is followed in a straight line to the face", "every interface is clean and at 0 K; the search lets the outer 3 to 4 Å of each crystal mix, which for a reactive metal can take up most or all of the contact, as that may be only 11 Å thick", "the search is short and can miss the lowest arrangement, and the barriers have no image lowering or band bending", "the k-mesh is shifted to leave out the zone's centre, so states at a band's very edge aren't sampled; a negative barrier means that the Fermi level lies in the band, and its size is rough", "VASP supplied the band edges' small steps from the k-mesh to the true extrema, and the spin–orbit shift", "the search could add or remove outer atoms, so the element that meets the contact needn't be the one that usually ends this face"], "electron_barrier_eV": 2.08, "hole_barrier_eV": 1.06, "hse06_band_gap_eV": 3.14, "interface_energy_J_per_m2": 1.56, "interface_energy_with_no_reservoir_J_per_m2": 2.36, "values_are": "means over the cells", "cells_without_a_result": 0, "barrier_standard_error_eV": 0.27, "barrier_standard_error_is": "from the 0.27 eV by which such a contact's cells usually scatter", "chemical_potentials_against_the_elements_eV": {"Si": -0.36, "C": -0.36, "Sc": -1.14, "Sb": -1.14}, "cells": [{"contact_face": "(111)", "contact_strains_percent": [-2.2, -2.2], "area_angstrom2": 57.4, "formula": "C63Sb16Sc21Si63", "electron_barrier_eV": 2.08, "hole_barrier_eV": 1.06, "interface_energy_J_per_m2": 1.56, "rough_electron_barrier_at_the_opposite_face_eV": 1.3, "k_mesh": [4, 4, 1], "largest_force_eV_per_angstrom": 0.066, "relaxation_settled": true, "thickest_mixed_layer_angstrom": 0.0, "contact_atoms": 37, "contact_atoms_over_3.6_angstrom_from_the_semiconductors": 28, "structure_from_the_learned_potential": {"lattice_angstrom": [[6.152, 5.327, 0.0], [-7.689, 2.664, 0.0], [-1.559, -0.9, 38.763]], "species": ["Sb", "Sb", "Sb", "Sb", "Sc", "Sc", "Sc", "Sc", "Sc", "Si", "Si", "Si", "Si", "Si", "Si", "Si", "C", "C", "C", "C", "C", "C", "C", "Si", "Si", "Si", "Si", "Si", "Si", "Si", "C", "C", "C", "C", "C", "C", "C", "Si", "Si", "Si", "Si", "Si", "Si", "Si", "C", "C", "C", "C", "C", "C", "C", "Si", "Si", "Si", "Si", "Si", "Si", "Si", "C", "C", "C", "C", "C", "C", "C", "Si", "Si", "Si", "Si", "Si", "Si", "Si", "C", "C", "C", "C", "C", "C", "C", "Si", "Si", "Si", "Si", "Si", "Si", "Si", "C", "C", "C", "C", "C", "C", "C", "Si", "Si", "Si", "Si", "Si", "Si", "Si", "C", "C", "C", "C", "C", "C", "C", "Si", "Si", "Si", "Si", "Si", "Si", "Si", "C", "C", "C", "C", "C", "C", "C", "Si", "Si", "Si", "Si", "Si", "Si", "Si", "C", "C", "C", "C", "C", "C", "C", "Sc", "Sc", "Sc", "Sc", "Sb", "Sb", "Sb", "Sb", "Sc", "Sc", "Sc", "Sc", "Sb", "Sb", "Sb", "Sb", "Sc", "Sc", "Sc", "Sc", "Sb", "Sb", "Sb", "Sb", "Sc", "Sc", "Sc", "Sc"], "cartesian_positions_angstrom": [[-4.6, 2.666, -14.717], [-0.92, 1.46, -14.271], [2.296, 3.791, -14.254], [-1.335, 5.413, -14.266], [4.635, 4.448, -12.716], [1.6, 6.13, -12.537], [-6.25, 3.549, -12.542], [-3.024, 3.655, -12.539], [0.004, 3.554, -12.442], [-4.611, 2.668, -10.41], [6.118, 5.308, -10.399], [-3.076, 5.377, -10.401], [3.119, 5.311, -10.396], [1.558, 2.666, -10.394], [-1.547, 2.653, -10.394], [-0.007, 5.347, -10.393], [-3.084, 3.573, -9.8], [1.559, 6.219, -9.799], [-6.158, 3.54, -9.798], [0.001, 3.555, -9.775], [-1.536, 0.894, -9.727], [3.075, 3.555, -9.728], [-1.534, 6.218, -9.727], [-3.076, 3.56, -7.887], [-6.153, 3.549, -7.886], [1.545, 6.217, -7.887], [0.0, 3.554, -7.882], [-1.535, 0.888, -7.855], [3.079, 3.556, -7.855], [-1.54, 6.218, -7.855], [0.008, 7.104, -7.263], [-3.077, 1.784, -7.264], [-4.616, 4.437, -7.263], [0.007, 1.779, -7.258], [1.535, 4.446, -7.258], [-1.539, 4.437, -7.258], [4.614, 4.442, -7.235], [0.003, 1.779, -5.355], [1.535, 4.444, -5.355], [-4.615, 4.438, -5.357], [4.613, 4.442, -5.346], [-3.077, 1.781, -5.358], [-1.54, 4.44, -5.355], [0.004, 7.106, -5.357], [-6.152, 3.552, -4.724], [3.072, 3.551, -4.724], [-3.077, 3.554, -4.724], [-1.535, 6.217, -4.724], [-1.538, 0.893, -4.725], [-0.001, 3.554, -4.724], [1.54, 6.218, -4.724], [-6.152, 3.552, -2.832], [3.076, 3.552, -2.832], [-3.076, 3.552, -2.832], [-1.538, 6.215, -2.832], [-1.538, 0.888, -2.832], [0.0, 3.552, -2.832], [1.538, 6.215, -2.832], [-4.614, 2.664, -2.209], [-3.076, 5.327, -2.209], [-1.538, 2.664, -2.209], [0.0, 5.327, -2.209], [0.0, 0.0, -2.209], [1.538, 2.664, -2.209], [3.076, 5.327, -2.209], [-4.614, 2.664, -0.315], [-3.076, 5.327, -0.315], [-1.538, 2.664, -0.315], [0.0, 5.327, -0.315], [0.0, 0.0, -0.315], [1.538, 2.664, -0.315], [3.076, 5.327, -0.315], [-6.152, 3.552, 0.315], [3.076, 3.552, 0.315], [-3.076, 3.552, 0.315], [-1.538, 6.215, 0.315], [-1.538, 0.888, 0.315], [0.0, 3.552, 0.315], [1.538, 6.215, 0.315], [-6.152, 3.552, 2.203], [3.076, 3.552, 2.203], [-3.076, 3.552, 2.203], [-1.538, 6.215, 2.203], [-1.538, 0.888, 2.203], [0.0, 3.552, 2.203], [1.538, 6.215, 2.203], [0.0, 1.776, 2.826], [1.538, 4.44, 2.826], [-4.614, 4.44, 2.826], [4.614, 4.44, 2.826], [-3.076, 1.776, 2.826], [-1.538, 4.44, 2.826], [0.0, 7.103, 2.826], [0.001, 1.773, 4.723], [1.539, 4.439, 4.724], [-4.614, 4.441, 4.724], [4.612, 4.438, 4.724], [-3.077, 1.775, 4.723], [-1.537, 4.44, 4.723], [-0.0, 7.102, 4.732], [-6.149, 3.556, 5.358], [3.075, 3.552, 5.36], [-3.076, 3.553, 5.35], [-1.544, 6.213, 5.357], [-1.541, 0.886, 5.35], [0.002, 3.548, 5.349], [1.542, 6.211, 5.359], [-1.534, 0.876, 7.238], [0.005, 3.557, 7.237], [-3.086, 3.55, 7.238], [3.075, 3.549, 7.257], [-6.144, 3.558, 7.254], [1.541, 6.2, 7.255], [-1.551, 6.216, 7.254], [-1.538, 2.661, 7.834], [-4.608, 2.652, 7.844], [-0.013, 5.324, 7.844], [0.004, 0.008, 7.845], [3.094, 5.313, 7.886], [1.538, 2.683, 7.886], [-3.096, 5.315, 7.886], [-1.538, 2.66, 9.711], [-4.597, 2.589, 9.752], [-0.072, 5.346, 9.751], [0.055, 0.049, 9.753], [3.113, 5.347, 9.815], [1.5, 2.684, 9.814], [-3.076, 5.279, 9.815], [1.519, 6.166, 10.338], [-1.57, 6.252, 10.339], [-6.1, 3.557, 10.339], [-3.083, 3.487, 10.445], [-1.481, 0.908, 10.446], [-0.049, 3.587, 10.446], [3.076, 3.549, 10.588], [1.398, 4.83, 12.047], [-2.671, 7.032, 12.042], [-4.882, 4.125, 12.047], [-1.539, 2.664, 12.284], [-0.002, 7.1, 13.691], [3.613, 5.834, 13.976], [-2.906, 4.603, 13.976], [0.825, 2.875, 13.977], [3.078, 3.548, 15.692], [-0.62, 4.927, 15.611], [-0.034, 0.735, 15.611], [-3.957, 2.322, 15.611], [-2.296, 6.613, 17.427], [1.566, 5.355, 17.427], [-5.429, 4.002, 17.425], [-1.541, 2.66, 17.309], [0.708, 3.113, 19.11], [-3.058, 4.376, 19.11], [3.881, 5.813, 19.112], [0.0, 7.098, 19.151], [3.071, 3.544, 20.81], [-0.795, 4.881, 20.901], [0.01, 0.899, 20.902], [-3.841, 2.195, 20.905], [-1.537, 2.659, 22.615], [-5.308, 4.062, 22.587], [1.554, 5.215, 22.582], [-2.412, 6.687, 22.581]]}, "structure_relaxed_in_r2scan": {"lattice_angstrom": [[6.152, 5.327, 0.0], [-7.689, 2.664, 0.0], [-1.558, -0.89, 38.777]], "species": ["Sb", "Sb", "Sb", "Sb", "Sc", "Sc", "Sc", "Sc", "Sc", "Si", "Si", "Si", "Si", "Si", "Si", "Si", "C", "C", "C", "C", "C", "C", "C", "Si", "Si", "Si", "Si", "Si", "Si", "Si", "C", "C", "C", "C", "C", "C", "C", "Si", "Si", "Si", "Si", "Si", "Si", "Si", "C", "C", "C", "C", "C", "C", "C", "Si", "Si", "Si", "Si", "Si", "Si", "Si", "C", "C", "C", "C", "C", "C", "C", "Si", "Si", "Si", "Si", "Si", "Si", "Si", "C", "C", "C", "C", "C", "C", "C", "Si", "Si", "Si", "Si", "Si", "Si", "Si", "C", "C", "C", "C", "C", "C", "C", "Si", "Si", "Si", "Si", "Si", "Si", "Si", "C", "C", "C", "C", "C", "C", "C", "Si", "Si", "Si", "Si", "Si", "Si", "Si", "C", "C", "C", "C", "C", "C", "C", "Si", "Si", "Si", "Si", "Si", "Si", "Si", "C", "C", "C", "C", "C", "C", "C", "Sc", "Sc", "Sc", "Sc", "Sb", "Sb", "Sb", "Sb", "Sc", "Sc", "Sc", "Sc", "Sb", "Sb", "Sb", "Sb", "Sc", "Sc", "Sc", "Sc", "Sb", "Sb", "Sb", "Sb", "Sc", "Sc", "Sc", "Sc"], "cartesian_positions_angstrom": [[-4.621, 2.663, -14.695], [-0.911, 1.432, -14.292], [2.28, 3.812, -14.296], [-1.391, 5.387, -14.323], [4.622, 4.428, -12.768], [1.56, 6.107, -12.543], [-6.254, 3.611, -12.55], [-2.979, 3.62, -12.561], [0.0, 3.566, -12.418], [-4.61, 2.667, -10.4], [6.119, 5.296, -10.416], [-3.088, 5.372, -10.415], [3.124, 5.311, -10.418], [1.567, 2.674, -10.384], [-1.547, 2.638, -10.388], [-0.019, 5.355, -10.383], [-3.078, 3.565, -9.79], [1.555, 6.216, -9.794], [-6.159, 3.543, -9.794], [0.0, 3.555, -9.778], [-1.531, 0.89, -9.722], [3.073, 3.556, -9.715], [-1.54, 6.213, -9.718], [-3.077, 3.557, -7.881], [-6.154, 3.549, -7.883], [1.544, 6.216, -7.883], [0.0, 3.553, -7.879], [-1.534, 0.888, -7.855], [3.076, 3.555, -7.852], [-1.54, 6.215, -7.853], [0.007, 7.104, -7.257], [-3.077, 1.781, -7.256], [-4.616, 4.435, -7.256], [0.008, 1.779, -7.253], [1.533, 4.446, -7.252], [-1.539, 4.434, -7.252], [4.614, 4.441, -7.231], [0.004, 1.777, -5.354], [1.535, 4.443, -5.354], [-4.615, 4.437, -5.355], [4.614, 4.44, -5.345], [-3.077, 1.779, -5.355], [-1.539, 4.436, -5.354], [0.003, 7.104, -5.356], [-6.151, 3.551, -4.724], [3.074, 3.551, -4.725], [-3.077, 3.553, -4.724], [-1.535, 6.214, -4.725], [-1.538, 0.891, -4.724], [0.0, 3.552, -4.724], [1.539, 6.217, -4.724], [-6.152, 3.552, -2.832], [3.076, 3.552, -2.832], [-3.076, 3.552, -2.832], [-1.538, 6.215, -2.832], [-1.538, 0.888, -2.832], [0.0, 3.552, -2.832], [1.538, 6.215, -2.832], [-4.614, 2.664, -2.209], [-3.076, 5.327, -2.209], [-1.538, 2.664, -2.209], [0.0, 5.327, -2.209], [0.0, 0.0, -2.209], [1.538, 2.664, -2.209], [3.076, 5.327, -2.209], [-4.614, 2.664, -0.315], [-3.076, 5.327, -0.315], [-1.538, 2.664, -0.315], [0.0, 5.327, -0.315], [0.0, 0.0, -0.315], [1.538, 2.664, -0.315], [3.076, 5.327, -0.315], [-6.152, 3.552, 0.315], [3.076, 3.552, 0.315], [-3.076, 3.552, 0.315], [-1.538, 6.215, 0.315], [-1.538, 0.888, 0.315], [0.0, 3.552, 0.315], [1.538, 6.215, 0.315], [-6.152, 3.552, 2.203], [3.076, 3.552, 2.203], [-3.076, 3.552, 2.203], [-1.538, 6.215, 2.203], [-1.538, 0.888, 2.203], [0.0, 3.552, 2.203], [1.538, 6.215, 2.203], [0.0, 1.776, 2.826], [1.538, 4.44, 2.826], [-4.614, 4.44, 2.826], [4.614, 4.44, 2.826], [-3.076, 1.776, 2.826], [-1.538, 4.44, 2.826], [0.0, 7.103, 2.826], [0.002, 1.774, 4.723], [1.54, 4.438, 4.723], [-4.613, 4.441, 4.723], [4.612, 4.438, 4.723], [-3.077, 1.775, 4.723], [-1.537, 4.441, 4.723], [0.001, 7.103, 4.731], [-6.148, 3.556, 5.354], [3.076, 3.551, 5.355], [-3.074, 3.554, 5.347], [-1.542, 6.215, 5.354], [-1.54, 0.887, 5.346], [0.002, 3.549, 5.347], [1.541, 6.21, 5.354], [-1.532, 0.879, 7.235], [0.006, 3.56, 7.236], [-3.084, 3.551, 7.236], [3.077, 3.551, 7.253], [-6.142, 3.559, 7.252], [1.542, 6.203, 7.253], [-1.548, 6.218, 7.252], [-1.537, 2.663, 7.834], [-4.605, 2.654, 7.846], [-0.01, 5.325, 7.846], [0.006, 0.01, 7.844], [3.095, 5.314, 7.882], [1.541, 2.685, 7.88], [-3.094, 5.317, 7.882], [-1.536, 2.664, 9.701], [-4.597, 2.596, 9.746], [-0.062, 5.347, 9.747], [0.052, 0.046, 9.743], [3.112, 5.352, 9.799], [1.5, 2.675, 9.797], [-3.065, 5.291, 9.799], [1.527, 6.173, 10.342], [-1.563, 6.249, 10.34], [-6.106, 3.558, 10.34], [-3.078, 3.502, 10.448], [-1.488, 0.909, 10.447], [-0.039, 3.58, 10.448], [3.077, 3.55, 10.578], [1.417, 4.8, 12.002], [-2.66, 7.041, 12.028], [-4.844, 4.156, 11.993], [-1.526, 2.656, 12.25], [-0.006, 7.117, 13.71], [3.633, 5.835, 14.003], [-2.908, 4.579, 14.0], [0.81, 2.897, 14.009], [3.077, 3.543, 15.686], [-0.628, 4.933, 15.625], [-0.05, 0.742, 15.628], [-3.96, 2.332, 15.62], [-2.308, 6.606, 17.44], [1.571, 5.362, 17.429], [-5.445, 4.007, 17.437], [-1.548, 2.667, 17.339], [0.7, 3.134, 19.129], [-3.094, 4.379, 19.134], [3.874, 5.806, 19.132], [-0.015, 7.092, 19.154], [3.057, 3.55, 20.82], [-0.816, 4.889, 20.907], [0.005, 0.906, 20.897], [-3.86, 2.182, 20.91], [-1.559, 2.649, 22.635], [-5.335, 4.054, 22.586], [1.528, 5.233, 22.599], [-2.416, 6.691, 22.594]]}}], "notes_on_the_results": {"notes": ["the search could add or remove atoms at the chemical potentials given, as if from a reservoir, and the interface energy includes what that gained; had the two crystals been their only source, with pure elements left over, the same cells would give 2.36 J/m², or less if those elements reacted in turn"]}, "run_times": ["structure search with the learned potential PET-MAD (163 atoms): 600 s on 16 vCPUs (AMD EPYC).", "r²SCAN relaxation in our DFT code (163 atoms): 116 s on 16 vCPUs (AMD EPYC).", "r²SCAN single point in our DFT code (163 atoms): 387 s on 16 vCPUs (AMD EPYC)."]}